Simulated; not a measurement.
{"formula": "CrOCl", "space_group": "Pmmn", "property": "relaxed structure and ground state", "method": {"name": "r²SCAN+rVV10", "program": "dft", "in_general": "The crystal is relaxed with density functional theory in a plane-wave PAW code, using r²SCAN+rVV10, with spin. That is r²SCAN, a meta-GGA functional, with the nonlocal rVV10 term for dispersion forces. DFT starts from a learned potential's guess (PET-MAD or PET-OMat) where that lies near the starting structure, and from the starting structure too where the guess goes far. A few collinear magnetic orders are tried wherever a moment survives, and the relaxation keeps the starting symmetry unless such an order lowers it. All this is at 0 K, for perfectly ordered crystals, without zero-point energy, spin–orbit coupling or a Hubbard U."}, "caution": "Some of these results are doubtful; see the notes after them.", "structure": {"origin_choice": 2, "cell": {"a": 3.183, "b": 3.85, "c": 7.702}, "sites": [["Cr", "2a", 0.25, 0.25, 0.109], ["O", "2b", 0.25, 0.75, 0.0539], ["Cl", "2b", 0.25, 0.75, 0.6717]], "relaxed_in": "r²SCAN+rVV10", "starting_structure": "a calculated one from the Materials Project", "before_relaxation": {"space_group": "Pmmn", "origin_choice": 2, "cell": {"a": 3.19, "b": 3.867, "c": 7.952}, "sites": [["Cr", "2a", 0.25, 0.25, 0.106], ["O", "2b", 0.25, 0.75, 0.0522], ["Cl", "2b", 0.25, 0.75, 0.6814]]}}, "values": {"volume_Å3_per_atom": 15.73, "density_g_per_cm3": 3.64, "formation_energy_eV_per_atom": -2.062, "cohesive_energy_eV_per_atom": 4.7, "band_gap_eV": 1.55, "least_direct_gap_eV": 1.72, "magnetic_order": "ferromagnetic", "net_spin_moment_μB_per_formula_unit": 3.0, "largest_atomic_spin_moment_μB": 2.44}, "notes_on_the_results": {"notes": ["Relaxed CrOCl: space group Pmmn, 6 atoms in the primitive cell, 15.73 Å³ per atom, 3.64 g/cm³", "Neighbours: Cr has 4 O (2 at 1.97 and 2 at 2.03 Å) and 2 Cl at 2.32 Å [CrO₄Cl₂ octahedron, angles 82 to 103°]. O has 4 Cr (2 at 1.97 and 2 at 2.03 Å). Cl has 2 Cr at 2.32 Å (87° apart). The shortest Cr–Cr distance is 3.01 Å.", "The strongest bonds, judged by their lengths, form layers, and the shortest contact between those is Cl–Cl at 3.64 Å.", "Formation energy: −2.062 eV per atom, from antiferromagnetic bcc Cr (space group Im-3m), O₂ molecules and Cl₂ molecules.", "Magnetism: undecided, since the lowest states are too close to rank with confidence. One has opposed spins and no net moment, and the results here are for another, which is ferromagnetic, with a net moment of 3.00 μB per formula unit (μ₀M = 0.741 T). The pairs that O bridges at over 140° are Cr–O–Cr at 3.85 Å (155°). The moments within atomic spheres, whose radii are about 0.4 of each atom's shortest bond and so grow with it, are Cr 2.44 μB.", "This is the lowest state found from ten collinear starts. On the structure relaxed from parallel spins, rougher runs with fewer k-points give the states these energies in meV per Cr, by the share of Cr–Cr pairs that are opposed: parallel, 0; none at 3.01 Å, none at 3.85 Å and all at 6.52 Å, +0.1; 1/4 at 3.01 Å, none at 3.85 Å and 3/4 at 6.52 Å, +1.7; 1/4 at 3.01 Å, none at 3.85 Å and 1/4 at 6.52 Å, +1.7; half at 3.01 Å, all at 3.85 Å and half at 6.52 Å, +24. With the full k-points, and relaxed only where that promised a gain, the best other state lies 0.1 meV per Cr higher. The gap depends on the order: in r²SCAN+rVV10 and on the same k-points, the other state, with opposed spins and no net moment, has a gap that is 0.09 eV wider. In the rougher runs, an opposed order at +1.7 meV per Cr has a gap in r²SCAN+rVV10 that is 0.31 eV wider than parallel spins'. The list leaves out further states, from +5.4 up.", "Band gap (r²SCAN+rVV10): 1.55 eV, indirect, from the zone-boundary point k = (0, 0, 0.5) to a point near k = (0.31, 0, 0.5). Both edges belong to the majority spin. The least direct gap within one spin is 1.72 eV, at the zone-boundary point k = (0, 0, 0.5). Here k is in the reciprocal axes of the conventional cell."]}, "run_times": {"this_calculation": ["r²SCAN+rVV10 single point, 12 runs: from 4 s (6 atoms, 60 k-points, light settings) to 7 s (24 atoms, 16 k-points, spin-polarised, light settings) on 4 vCPUs (AMD EPYC), summing to 59 s.", "r²SCAN+rVV10 relaxation, 2 runs (6 atoms, spin-polarised): 7 s (100 k-points, 2 steps) and 12 s (80 k-points, 8 steps) on 4 vCPUs (AMD EPYC).", "r²SCAN+rVV10 relaxation, 5 runs (spin-polarised): from 4 s (6 atoms, 384 k-points, 2 steps) to 18 s (6 atoms, 448 k-points, 2 steps) on 16 vCPUs, summing to 51 s.", "r²SCAN+rVV10 single point with band energies (6 atoms, 448 k-points, bands at 132 k-points, spin-polarised): 6 s on 16 vCPUs (AMD EPYC).", "r²SCAN+rVV10 single point with band energies (6 atoms, 448 k-points, bands at 11 k-points, spin-polarised): 8 s on 4 vCPUs (AMD EPYC).", "Together these used 21 vCPU-minutes."]}}